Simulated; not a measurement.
{"formula": "Sc2AgAl3", "space_group": "P-6m2", "property": "orbital make-up of the electronic states", "method": {"name": "r²SCAN, with Löwdin's projections of the states", "program": "our DFT code", "known_error": "In our tests on 61 crystals, our DFT code and VASP agreed within 0.05 eV on a centre and 1 point on a share nine times in ten, but another choice of orbitals often changes a share by 10 to 60% of itself, and typically moves a centre by 0.1 eV, or by 0.3 for an early metal's d and 0.7 for a metal's p."}, "notes": ["Our DFT code projects the states on free atoms' orbitals, made orthogonal by Löwdin's method, and our own script averages over energy, so counts and shares are approximate.", "A shell's centre is the mean energy of the middle 80% of its filled states, over all its element's atoms, and its marks are the means around their 10% and 90% points. Its count includes its share of the bonds, so a formally empty shell has one too.", "Energies are from the Fermi level, and states are counted down to −12 eV, or −17 for Sc 3d and Al 3p. A shell may have gaps between its marks, so its centre is a mean and needn't be a level. Weight in a distant band can pull a mark far out, and the centre too.", "Densities of states are of both spins, and are converged to about 5%, except beside narrow peaks and in dips. Those at the Fermi level are averaged over about 0.1 eV, so beside a steep edge they take in its tail.", "The rest of the states lies in shells that aren't named, such as most elements' outer s, or in no orbital, as between the atoms. Most metals' empty p shells aren't projected on, so their neighbours' counts and shares take in part of that weight.", "The d shell of Sc is wide enough to take in part of the neighbours' states, so its weight in the filled states and at the Fermi level can be too high."], "structure": {"cell": {"a": 4.505, "c": 6.306}, "sites": [["Sc", "2g", 0, 0, 0.2487], ["Ag", "1c", "1/3", "2/3", 0], ["Al", "1d", "1/3", "2/3", 0.5], ["Al", "1e", "2/3", "1/3", 0], ["Al", "1f", "2/3", "1/3", 0.5]], "relaxed_in": "r²SCAN", "starting_structure": "a calculated one, made by putting other elements into a structure from the Materials Project or the Crystallography Open Database and relaxing it with the learned potential PET-OMat"}, "values": {"filled_shells": {"Sc 3d": {"electrons_per_atom": 1.9, "centre_eV": -1.59, "lower_mark_eV": -5.2, "upper_mark_eV": -0.2}, "Ag 4d": {"electrons_per_atom": 9.7, "centre_eV": -5.47, "lower_mark_eV": -6.1, "upper_mark_eV": -4.5}, "Al 3p": {"electrons_per_atom": 2.5, "centre_eV": -2.82, "lower_mark_eV": -6.4, "upper_mark_eV": -0.6}}, "states_at_the_fermi_level_per_eV_per_atom": 0.59, "mean_states_per_eV_per_atom_in_ranges_from_the_fermi_level": {"−1.5 to 0 eV": 0.57, "−0.3 to 0 eV": 0.65, "0 to 0.3 eV": 0.52, "0 to 1.5 eV": 0.44}, "shares_at_the_fermi_level_percent": {"Sc 3d": 60, "Al 3p": 25, "Ag 4d": 3, "the rest": 12}, "states_at_the_fermi_level_per_eV_per_atom_of_its_element": {"Sc 3d": 1.05, "Ag 4d": 0.092, "Al 3p": 0.3}}, "ground_state": {"method": "r²SCAN", "program": "our DFT code", "energy_above_hull_meV_per_atom": 40, "magnetic_order": "none"}, "notes_on_the_results": {"notes": ["Within 1.5 eV of the Fermi level the density of states, per eV and atom and averaged over about 0.1 eV, is highest (0.92) at the upper end of that range. Within 1.5 eV of the Fermi level it is lowest (0.20) at +0.65 eV.", "The remaining notes are on the crystal's structure and ground state.", "The crystal's relaxation began in space group P3m1 with 6 atoms in the primitive cell, and ended within 0.03 Å of the higher symmetry of space group P-6m2.", "The crystal lies 40 meV per atom above another structure of this formula, one from our own calculations in space group P6_3/mmc."]}, "run_times": {"this_property": ["Our DFT code, r²SCAN single point with density of states (6 atoms, 486 k-points, 3,179-point k-mesh for the density of states): 14 s on 16 vCPUs (AMD EPYC)."]}}